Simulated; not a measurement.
{"formula": "Ti7SiN8", "space_group": "Fm-3m", "property": "surface energy and work function", "of": {"face": "(1 0 0)", "terminations": ["Ti3SiN4, with N at 1.94 Å beneath it as cut", "N, with Ti4N2 at 0.16 Å beneath it as cut"]}, "method": {"name": "r²SCAN on a slab", "program": "dft", "known_error": "In our r²SCAN tests, work functions were 0.2 eV too low on average and up to 0.7 (37 faces of 16 crystals), and five elements' mean surface energies within 21% of measurement; compounds' are untested."}, "notes": ["The surface stress is rough: in our test on one face of a metal, it went from 0.8 to 1.9 N/m with the mesh and the thickness.", "The slab's two sides differ, so its energy and stress are their means, and any pair of numbers is in the order of the terminations.", "The slab is bare and stoichiometric. A learned potential (PET-OMat) chose its cut and starting positions, from which r²SCAN relaxed it, with its middle held. A reconstruction may have been missed, and no other thickness was tried."], "values": {"mean_surface_energy_J_per_m2": 1.4, "work_function_eV": [3.05, 2.53], "mean_tensile_surface_stress_averaged_over_directions_N_per_m": 3.9, "outer_atoms_move_out_from_slab_middle_A": [{"Ti": -0.12, "Si": -0.11, "N": 0.05}, {"N": -0.04}]}, "structure": {"cell": {"a": 8.403}, "sites": [["Ti", "4a", 0, 0, 0], ["Ti", "24d", 0, 0.25, 0.25], ["Si", "4b", 0.5, 0.5, 0.5], ["N", "8c", 0.25, 0.25, 0.25], ["N", "24e", 0.2688, 0, 0]], "relaxed_in": "r²SCAN", "starting_structure": "an ordered model of a disordered alloy, made by putting other elements into a structure from the Materials Project or the Crystallography Open Database and relaxing it with the learned potential PET-OMat", "slab": {"atoms": 48, "thickness_A": 12.6, "surface_cell": {"a": 5.94, "b": 5.94, "gamma": 90.0}}}, "ground_state": {"method": "r²SCAN", "program": "dft", "energy_above_hull_meV_per_atom": 175, "magnetic_order": "none"}, "notes_on_the_results": {"notes": ["The cut breaks 34.0 Ti–Ti (2.97 Å), 19.8 Ti–N (2.10 to 2.26 Å), 11.3 Ti–Si (2.97 Å) and 2.8 Si–N (1.94 Å) bonds per nm², for the two new faces together."]}, "run_times": {"this_property": ["The learned potential PET-OMat, first guess at the structure, which DFT may not use (16 atoms): 8 s on 4 vCPUs (Intel Xeon).", "The learned potential PET-OMat, screening and relaxations of candidate slabs, 3 runs (at most 112 atoms): from 47 s (1 face) to 1.8 min (7 faces) on 16 vCPUs, summing to 3.6 min.", "r²SCAN relaxation in a fixed cell, 5 runs (cell with vacuum): from 24 s (48 atoms, 49 k-points, 5 steps) to 4.9 min (80 atoms, 28 k-points, 8 steps) on 16 vCPUs (AMD EPYC), summing to 11 min.", "r²SCAN single point, 6 runs: from 20 s (16 atoms, 1,600 k-points) to 4.0 min (80 atoms, 60 k-points, cell with vacuum) on 16 vCPUs (AMD EPYC), summing to 10 min.", "r²SCAN single point, 2 runs (16 atoms): 58 s (1,400 k-points) and 1.9 min (1,560 k-points) on 4 vCPUs (AMD EPYC).", "Together these used 6.8 vCPU-hours.", "These runs were for 5 cuts of its faces together."]}}